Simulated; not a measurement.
{"formula": "La2Pd5Au12", "space_group": "R-3m", "property": "orbital make-up of the electronic states", "method": {"name": "r²SCAN, with Löwdin's projections of the states", "program": "our DFT code", "known_error": "In our tests on 61 crystals, our DFT code and VASP agreed within 0.05 eV on a centre and 1 point on a share nine times in ten, but another choice of orbitals often changes a share by 10 to 60% of itself, and typically moves a centre by 0.1 eV, or by 0.3 for an early metal's d and 0.7 for a metal's p."}, "notes": ["Our DFT code projects the states on free atoms' orbitals, made orthogonal by Löwdin's method, and our own script averages over energy, so counts and shares are approximate.", "A shell's centre is the mean energy of the middle 80% of its filled states, over all its element's atoms, and its marks are the means around their 10% and 90% points. Its count includes its share of the bonds, so a formally empty shell has one too.", "Energies are from the Fermi level, and states are counted down to −12 eV, or −17 for La 5d. A shell may have gaps between its marks, so its centre is a mean and needn't be a level. Weight in a distant band can pull a mark far out, and the centre too.", "Densities of states are of both spins, and are converged to about 5%, except beside narrow peaks and in dips. Those at the Fermi level are averaged over about 0.1 eV, so beside a steep edge they take in its tail.", "The d shell of La is wide enough to take in part of the neighbours' states, so its weight in the filled states and at the Fermi level can be too high.", "The f shell of La is empty in the free atom, so its count is mixed in from other states, and its weight in the filled states and at the Fermi level depends much on the projection.", "These states are calculated without spin–orbit coupling, which would split Au 5d."], "caution": "Some of these results are doubtful; see the notes after them.", "values": {"filled_shells": {"La 5d": {"electrons_per_atom": 1.9, "centre_eV": -3.44, "lower_mark_eV": -6.3, "upper_mark_eV": -0.6}, "La 4f": {"electrons_per_atom": 0.2, "centre_eV": -2.51, "lower_mark_eV": -5.4, "upper_mark_eV": -0.4}, "Pd 4d": {"electrons_per_atom": 9.4, "centre_eV": -2.47, "lower_mark_eV": -5.1, "upper_mark_eV": -1.1}, "Au 5d": {"electrons_per_atom": 9.7, "centre_eV": -4.45, "lower_mark_eV": -6.2, "upper_mark_eV": -2.3}}, "states_at_the_fermi_level_per_eV_per_atom": 0.34, "mean_states_per_eV_per_atom_in_ranges_from_the_fermi_level": {"−1.5 to 0 eV": 0.67, "−0.3 to 0 eV": 0.34, "0 to 0.3 eV": 0.33, "0 to 1.5 eV": 0.47}, "shares_at_the_fermi_level_percent": {"Pd 4d": 20, "Au 5d": 17, "La 5d": 14, "La 4f": 2, "the rest": 46}, "states_at_the_fermi_level_per_eV_per_atom_of_its_element": {"La 5d": 0.46, "La 4f": 0.067, "Pd 4d": 0.26, "Au 5d": 0.093}}, "structure": {"cell": {"a": 9.497, "c": 13.869}, "sites": [["La", "6c", 0, 0, 0.3167], ["Pd", "6c", 0, 0, 0.1029], ["Pd", "9d", 0.5, 0, 0.5], ["Au", "18f", 0.3005, 0, 0], ["Au", "18h", 0.1653, 0.8347, 0.485]], "relaxed_in": "r²SCAN", "starting_structure": "a calculated one from the Alexandria database"}, "ground_state": {"method": "r²SCAN", "program": "our DFT code", "energy_above_hull_meV_per_atom": 30, "magnetic_order": "none"}, "notes_on_the_results": {"notes": ["Within 1.5 eV of the Fermi level the density of states, per eV and atom and averaged over about 0.1 eV, is highest (1.49) at −1.30 eV. Within 1.5 eV of the Fermi level it is lowest (0.28) at +0.30 eV.", "The rest of the states lies in shells that aren't named, such as most elements' outer s, or in no orbital, as between the atoms. At the Fermi level it is so large that the named shells are a poor description. Most metals' empty p shells aren't projected on, so their neighbours' counts and shares take in part of that weight."]}, "run_times": {"this_property": ["Our DFT code, r²SCAN single point with density of states (19 atoms, 5×5×5 k-mesh, 10×10×10 k-mesh for the density of states): 1.7 min on 16 vCPUs (Intel Xeon)."]}}